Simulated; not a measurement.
{"formula": "AgCoPO4", "space_group": "I-4", "property": "altermagnetism and spin splitting", "method": {"name": "r²SCAN+U (U = 2.3 eV on Co)", "program": "dft", "known_error": "Its classing of a given order agreed with a second analysis for all 137 antiferromagnets in our tests, so it is as sure as the calculated order and structure."}, "notes": ["The remaining notes are on the crystal's structure and ground state.", "In our tests on oxides, the gap in r²SCAN with a U missed measured ones by 0.5 eV on average, and was about as often too wide as too narrow.", "r²SCAN+U can choose the wrong magnetic order, or give one to a crystal that really has none."], "caution": "The crystal's structure or ground state is in some doubt; see the notes after the results.", "values": {"is_altermagnet": false, "largest_spin_moment_within_a_sphere_μB": 2.53}, "structure": {"cell": {"a": 5.193, "c": 7.44}, "sites": [["Ag", "2a", 0, 0, 0], ["Co", "2b", 0, 0, 0.5], ["P", "2c", 0, 0.5, 0.25], ["O", "8g", 0.1382, 0.2962, 0.3661]], "relaxed_in": "r²SCAN+U (U = 2.3 eV on Co)", "starting_structure": "a calculated one from the Alexandria database"}, "ground_state": {"method": "r²SCAN+U", "program": "dft", "energy_above_hull_meV_per_atom": 23, "magnetic_order": "antiferromagnetic"}, "notes_on_the_results": {"notes": ["In the calculated order, spins are parallel out to 5.19 Å, and opposed in all of the Co–Co pairs at 5.23 Å and in none at 7.34 Å. The real crystal's pattern can be another.", "It isn't an altermagnet, since a translation takes one spin's atoms to the other's, which makes the two spins' bands the same at every k-point. None of the orders that were searched is one.", "The remaining notes are on the crystal's structure and ground state.", "The crystal lies 23 meV per atom above another structure of this formula, a measured one (COD 1007137) in space group P-1."]}}